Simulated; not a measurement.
{"formula": "Tl3Ni2PaO6", "space_group": "C2/m", "property": "relaxed structure and formation energy", "method": {"name": "r²SCAN+U (U = 2.4 eV on Ni)", "program": "dft", "known_error": "On oxides and halides with a U in our tests, it missed measured formation enthalpies by 0.03 eV per atom and volumes by 1% on average."}, "notes": ["A learned potential took the relaxation's first steps, and DFT finished it. No distortion of lower symmetry was looked for, except any that an order of spins or orbitals brings, so the crystal may be unstable against one.", "The values with spin–orbit coupling rest on a further run, with no atom moved and the spins started along c. All the others leave it out. With Pa to Cm we haven't tested the coupling's effect on the formation energy against measurement, and it can differ much between functionals and between programs.", "The hull is built from a list of measured and predicted phases of these elements, in the same method. Most of those were relaxed by a learned potential and then loosely by DFT, which in a few left the potential's cell as it was.", "The energies of the metals with a U, and of O₂, F₂ and Cl₂, each have a shift that is fitted to measured formation enthalpies.", "A label such as Tl1 counts that element's sites, in the structure's order.", "The formation energy is relative to hcp Tl, Ni's fitted energy, tetragonal Pa and O₂'s fitted energy.", "Our list of phases has no other structure of this formula, so none was compared.", "Few compounds of Pa have been made, so a missing competing phase is likelier than usual.", "Protactinium has no stable isotope, so this crystal is radioactive.", "Its gap is called direct or indirect in the zone of the magnetic cell, which is twice as large as the crystal's primitive cell and folds its bands.", "In our tests on oxides of divalent Mn or Ni, the gap in r²SCAN with a U was mostly too narrow, by up to 1.8 eV.", "With spin–orbit coupling a gap in r²SCAN+U is usually too narrow, so it needn't be nearer the real one than the gap without.", "r²SCAN+U can choose the wrong magnetic order, or give one to a crystal that really has none."], "structure": {"cell": {"a": 5.601, "b": 9.71, "c": 6.75, "beta": 105.88}, "sites": [["Tl", "2a", 0, 0, 0], ["Tl", "4g", 0, 0.3289, 0], ["Ni", "4h", 0, 0.1665, 0.5], ["Pa", "2d", 0, 0.5, 0.5], ["O", "4i", 0.2169, 0, 0.6674], ["O", "8j", 0.2254, 0.3302, 0.6698]], "relaxed_in": "r²SCAN+U (U = 2.4 eV on Ni)", "before_relaxation": {"source": "a calculated one from the Alexandria database", "space_group": "C2/m", "cell": {"a": 5.666, "b": 9.814, "c": 6.808, "beta": 106}, "sites": [["Tl", "2a", 0, 0, 0], ["Tl", "4g", 0, 0.3293, 0], ["Ni", "4h", 0, 0.1662, 0.5], ["Pa", "2d", 0, 0.5, 0.5], ["O", "4i", 0.2194, 0, 0.6671], ["O", "8j", 0.2242, 0.3316, 0.6692]]}}, "values": {"formation_energy_eV_per_atom": -1.704, "energy_above_hull_meV_per_atom": 151, "band_gap_eV": 0.98, "gap_is_direct": false, "least_direct_gap_eV": 1.06, "density_g_per_cm3": 9.95, "volume_Å3_per_atom": 14.71, "magnetic_order": "antiferromagnetic", "kind_of_order_is_decided_in_this_method": true, "net_moment_μB_per_formula_unit": 0.0, "formation_energy_with_spin_orbit_eV_per_atom": -1.678, "band_gap_with_spin_orbit_eV": 0.81, "dimensions_of_bonding": 3, "is_polar": false, "nearest_neighbours_Å": {"Ni–O": 2.15, "Pa–O": 2.18, "Tl–O": 2.8}, "neighbours": {"Tl1": "6 O (2 at 2.83 and 4 at 2.86 Å) and 6 Tl (2 at 3.19 and 4 at 3.26 Å)", "Tl2": "6 O (2 at 2.80, 2 at 2.85 and 2 at 2.89 Å) and 6 Tl (3 at 3.19, 2 at 3.26 and 1 at 3.32 Å)", "Ni": "6 O (4 at 2.15 and 2 at 2.16 Å) [NiO₆ octahedron, angles 82 to 97°]", "Pa": "6 O (2 at 2.18 and 4 at 2.20 Å) [PaO₆ octahedron, angles 83 to 97°]", "O1": "2 Ni at 2.15 Å, 1 Pa at 2.18 Å and 3 Tl (1 at 2.83 and 2 at 2.89 Å)", "O2": "2 Ni at 2.15 and 2.16 Å, 1 Pa at 2.20 Å and 3 Tl (1 at 2.80, 1 at 2.85 and 1 at 2.86 Å)"}, "shortest_distances_of_other_pairs_Å": {"Ni–Ni": 3.23, "Ni–Pa": 3.23, "Tl–Ni": 3.73, "Tl–Pa": 3.75}, "lowest_mixture_of_other_formulas": [{"formula": "Tl5PaO5", "space_group": "Cmc2_1", "share_of_atoms": 0.458, "formation_energy_eV_per_atom": -1.77, "structure_is_by_analogy": true}, {"formula": "NiO", "space_group": "Fm-3m", "share_of_atoms": 0.333, "formation_energy_eV_per_atom": -1.234, "structure_is_from": "the Materials Project"}, {"formula": "TlPaO3", "space_group": "Pm-3m", "share_of_atoms": 0.208, "formation_energy_eV_per_atom": -3.037, "structure_is_from": "the Materials Project"}], "energy_above_that_mixture_meV_per_atom": 151}, "notes_on_the_results": {"notes": ["Through its 6 O, each Tl shares edges with 6 Tl, 4 Ni and 2 Pa, and corners with 4 Ni and 2 Pa. Through its 6 O, Ni shares edges with 6 Tl, 3 Ni and 3 Pa, and corners with 6 Tl. Through its 6 O, Pa shares edges with 6 Tl and 6 Ni, and corners with 6 Tl.", "Occupations of the d shells' natural orbitals, out of 1 for each spin, with U = 2.4 eV on Ni: Ni, majority 1.00 × 3, 0.99 × 2 and minority 0.99 × 3, 0.15 × 2.", "Spin–orbit coupling changes the gap by at most a third, and on average narrows the direct gaps by under a third of the least one, so the bands are taken not to be inverted by it."]}, "run_times": {"relaxation_and_ground_state": ["The learned potential PET-OMat, first guess at the structure, which DFT may not use (12 atoms): 7 s on 4 vCPUs (AMD EPYC).", "r²SCAN+U single point, 7 runs (12 atoms): from 12 s (80 k-points, light settings) to 54 s (80 k-points, spin-polarised, light settings) on 4 vCPUs (Intel Xeon), summing to 4.4 min.", "r²SCAN+U single point, 13 runs (spin-polarised): from 9 s (24 atoms, 40 k-points, light settings) to 65 s (24 atoms, 120 k-points) on 16 vCPUs (Intel Xeon), summing to 4.9 min.", "r²SCAN+U relaxation (12 atoms, 100 k-points, spin-polarised, 7 steps): 60 s on 16 vCPUs (Intel Xeon).", "r²SCAN+U single point with band energies, 3 runs (24 atoms, spin-polarised): from 36 s (40 k-points, bands at 8 k-points) to 1.9 min (120 k-points, bands at 107 k-points) on 16 vCPUs (Intel Xeon), summing to 3.5 min.", "r²SCAN+U+SOC single point with band energies, 2 runs (24 atoms, 40 k-points): 2.8 min (bands at 8 k-points) and 21 min (with a search for the band edges over many further k-points) on 16 vCPUs.", "Together these used 9.1 vCPU-hours."]}}